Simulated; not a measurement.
{"formula": "Cd2P3Cl", "space_group": "C2/c", "property": "electronic permittivity and Born charges", "method": {"name": "HSE06 perturbation theory, with the ions held, on the structure from r²SCAN", "program": "dft", "known_error": "In our tests of HSE06 on 19 crystals without moments, the electronic permittivity was typically 2% from the measured one, and at worst 35% too low."}, "notes": ["The indices and the reflectance, at normal incidence, hold well below the gap and above the vibrations, and the polarisability is by Clausius and Mossotti's relation. A single permittivity is a mean over directions, and the single index and the reflectance follow from the mean electronic permittivity. The principal indices are listed lowest first, and the birefringence is their spread.", "Tensors have x along a and y in the plane of a and b, and a Born tensor is that of the atom at its site's listed position, with a row for each direction of the field. An element's sites are numbered in the structure's order.", "The structure's stability wasn't tested in HSE06.", "The remaining notes are on the crystal's structure and ground state.", "The gap in r²SCAN is typically 20 to 30% too narrow, by our tests."], "caution": "Some of these results are doubtful; see the notes after them.", "values": {"electronic_permittivity": 7.12, "refractive_index": 2.67, "principal_refractive_indices": [2.58, 2.612, 2.806], "birefringence": 0.226, "reflectance_below_the_gap": 0.207, "electronic_polarisability_Å3_per_formula_unit": 21.7, "electronic_permittivity_tensor": [[6.68, 0, -0.18], [0, 6.82, 0], [-0.18, 0, 7.84]], "born_charges_e": [{"site": "Cd", "mean": 2.11, "tensor": [[2.17, 0.41, 0.08], [0.46, 2.08, 0.09], [0.05, 0.07, 2.09]]}, {"site": "P1", "mean": -0.58, "tensor": [[-0.89, 0, 0.26], [0, -0.61, 0], [0.49, 0, -0.24]]}, {"site": "P2", "mean": -0.92, "tensor": [[-0.64, 0.25, -0.11], [0.08, -0.75, -0.4], [-0.27, -0.26, -1.37]]}, {"site": "Cl", "mean": -1.81, "tensor": [[-2.17, 0, -0.19], [0, -2.05, 0], [-0.04, 0, -1.21]]}]}, "structure": {"cell": {"a": 8.027, "b": 9.055, "c": 7.6, "beta": 100.58}, "sites": [["Cd", "8f", 0.2433, 0.1514, 0.2868], ["P", "4e", 0, 0.8038, 0.25], ["P", "8f", 0.1159, 0.0463, 0.9653], ["Cl", "4e", 0, 0.3636, 0.25]], "relaxed_in": "r²SCAN", "starting_structure": "a calculated one from the Materials Project"}, "ground_state": {"method": "r²SCAN", "program": "dft", "energy_above_hull_meV_per_atom": 2, "magnetic_order": "none"}, "notes_on_the_results": {"notes": ["Where the gap without exact exchange is narrow or closed, as it is here, HSE06's electronic permittivity can be far off."]}, "run_times": {"this_property": ["HSE06 single point (12 atoms, 18 k-points): 10 s on 16 vCPUs (AMD EPYC).", "HSE06 DFPT permittivity and Born charges with their ground state (12 atoms, 18 k-points, further k-points of its own for the field's response): 3.4 min on 16 vCPUs (AMD EPYC).", "Together these used 57 vCPU-minutes."]}}